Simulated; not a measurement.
{"material": "amorphous Al₄₄Ge₂₉Si₂₁B₆ oxide", "family": "silicate glasses and oxynitrides", "design": {"base": "Al", "second": "Ge", "second_percent": 29, "third": "Si", "third_percent": 21, "fourth": "B", "fourth_percent": 6, "nitrogen": 0}, "nominal_atomic_percent": {"Al": 16.0, "B": 2.18, "Ge": 10.55, "O": 63.64, "Si": 7.64}, "method": "One cell of this glass, which learned potentials quenched from the melt and DFT then relaxed. One cell's values scatter about the glass's. Springs kept the hot anions from pairing. So fast a quench leaves more disorder than a real glass has, and the composition may really crystallise or unmix. VASP then calculated the cells in r²SCAN+rVV10 at one k-point, without spin. A cell counts as relaxed if no force is over 0.15 eV/Å. A learned potential proposes how the ions follow a strain or a field, and directions in which it slides are pinned. That can leave one cell's modulus a fifth too high. The moduli are Voigt's averages, an upper bound. Neighbours are counted within 1.32 times the cation's usual distance to its three nearest anions, and their means are over the cations. The mean bond length averages each kind of bond's median. The formation energy is from the elements' crystals and molecules, whose runs had their own cutoff and k-meshes, with no correction. The electrons' responses are plain r²SCAN's. The spectrum is of independent electrons on a finer mesh, with the empty bands raised by HSE06's shift. Tauc's line is fitted where α is 30,000 to 200,000 per cm, and no gap is given where it ends well below the cells' lowest transitions. The index is at 633 nm, from ε∞ in a finite field, with that spectrum's dispersion.", "check_against_measurements": {"summary": "Against measurements on dense films and bulk glasses of oxides and oxynitrides, this method's mean error, and its root-mean-square error in a change, were: density 1% low and 5% (45 cases); Young's modulus 18% low and 21% (29 cases); index 1% high and 3% (34 cases); dielectric constant κ 3% low and 37% (76 cases); Tauc gap 13% low and 23% (31 cases, and 1 with no value). Over amorphous materials of all sorts, they were 1% high and 2% for 50 bond lengths, and 1% high and 13% for 53 coordination numbers. No formation energy or thermal conductivity was compared.", "properties": {"density": {"bar": "met", "least_change_taken_as_resolved": "12%"}, "Young's modulus": {"bar": "missed, with an error in a change of 21% (23% among films), against a bar of 11% and 64% for predicting no change", "least_change_taken_as_resolved": "26%"}, "refractive index": {"bar": "missed, with an error in a change of 4.1% among films, against a bar of 3.5% and 19% for predicting no change", "least_change_taken_as_resolved": "7%"}, "dielectric constant κ": {"bar": "missed, with an error in a change of 37% (45% among films), against a bar of 15% and 90% for predicting no change", "least_change_taken_as_resolved": "45%"}, "Tauc gap": {"bar": "missed, with an error in a change of 23%, against a bar of 9% and 39% for predicting no change", "least_change_taken_as_resolved": "26%"}, "mean bond length": {"bar": "missed, with an error in a change of 2.7% among films, against a bar of 2% and 22% for predicting no change", "least_change_taken_as_resolved": "4%"}, "mean coordination number": {"bar": "missed, with an error in a change of 13% (15% among films), against a bar of 10% and 69% for predicting no change", "least_change_taken_as_resolved": "17%"}}}, "atoms_in_the_cell": {"Al": 16, "B": 2, "Ge": 11, "O": 63, "Si": 7}, "density_g_per_cm3": 3.312, "youngs_modulus_gpa": 87.479, "mean_coordination": 4.194, "mean_bond_length_angstrom": 1.742, "formation_energy_ev_per_atom": -2.587, "bulk_modulus_gpa": 65.996, "shear_modulus_gpa": 34.196, "failures": [], "structure_from_the_learned_potential": {"cubic_cell_side_angstrom": 10.736, "positions_angstrom": {"Al": [[6.933, 5.948, 0.676], [10.478, 8.406, 9.273], [8.216, 8.318, 4.406], [6.604, 3.028, 1.944], [4.262, 4.714, 5.726], [1.085, 2.811, 3.073], [8.449, 2.972, 4.176], [4.989, 0.81, 2.897], [0.369, 8.68, 6.108], [8.16, 8.98, 10.569], [8.558, 8.691, 7.379], [6.313, 5.511, 3.831], [6.035, 8.18, 5.719], [0.218, 9.913, 1.018], [9.419, 4.372, 7.254], [6.094, 6.331, 8.2]], "B": [[5.201, 10.44, 9.405], [7.376, 4.705, 6.218]], "Ge": [[7.562, 0.774, 8.904], [4.054, 6.485, 2.661], [8.529, 3.458, 10.178], [2.24, 2.473, 10.67], [0.498, 5.239, 9.688], [1.897, 10.52, 8.97], [7.138, 0.506, 5.766], [2.25, 0.37, 4.853], [1.073, 2.381, 7.799], [3.395, 4.188, 8.51], [2.897, 8.999, 2.768]], "O": [[6.013, 1.448, 6.823], [5.612, 0.919, 4.541], [4.72, 9.735, 10.477], [9.587, 2.561, 0.47], [3.018, 7.571, 3.722], [4.577, 7.288, 8.365], [2.767, 2.833, 7.577], [10.424, 9.078, 7.673], [7.805, 1.776, 2.276], [5.945, 0.835, 9.581], [2.567, 5.102, 6.025], [8.492, 4.124, 5.605], [1.558, 1.858, 4.422], [6.789, 8.321, 0.667], [4.326, 3.045, 5.327], [8.352, 10.664, 10.204], [2.893, 5.912, 1.514], [5.058, 2.325, 2.104], [8.68, 8.207, 9.111], [3.379, 10.614, 3.397], [10.412, 2.93, 7.023], [1.195, 9.768, 4.989], [8.071, 2.455, 8.807], [0.89, 4.667, 0.539], [9.962, 2.729, 3.11], [6.966, 7.691, 7.143], [7.215, 4.034, 3.322], [6.551, 6.056, 9.795], [3.504, 3.648, 10.183], [8.342, 1.454, 5.03], [1.595, 9.277, 1.755], [7.918, 10.534, 7.406], [4.752, 4.819, 7.624], [0.622, 9.842, 10.015], [1.777, 2.191, 1.554], [10.619, 5.588, 6.945], [2.765, 0.889, 10.011], [10.146, 0.407, 1.854], [5.043, 9.947, 8.161], [1.342, 4.511, 3.14], [2.631, 9.128, 8.256], [0.349, 6.72, 2.077], [6.218, 4.975, 5.593], [4.41, 8.551, 6.1], [7.645, 5.066, 7.491], [9.332, 8.313, 5.733], [0.41, 6.934, 9.792], [9.728, 8.593, 0.687], [5.839, 10.286, 2.112], [1.533, 7.451, 6.45], [7.219, 3.996, 0.523], [4.515, 5.501, 4.073], [3.485, 0.613, 6.065], [8.577, 6.249, 1.225], [4.298, 8.256, 1.771], [5.779, 5.992, 2.075], [1.907, 5.312, 8.465], [1.101, 0.646, 7.676], [6.803, 7.199, 4.385], [7.064, 9.557, 5.111], [0.924, 2.905, 9.512], [9.136, 8.169, 3.028], [9.584, 4.594, 9.232]], "Si": [[4.744, 1.614, 5.786], [1.447, 5.916, 6.79], [9.354, 1.773, 1.867], [4.114, 8.653, 7.705], [1.367, 5.478, 1.885], [5.476, 9.178, 1.053], [9.618, 7.305, 1.793]]}}, "structure_relaxed_by_dft": {"cubic_cell_side_angstrom": 10.72, "positions_angstrom": {"Al": [[6.92, 5.932, 0.668], [10.443, 8.365, 9.285], [8.22, 8.314, 4.378], [6.58, 3.024, 1.945], [4.273, 4.712, 5.715], [1.081, 2.816, 3.078], [8.456, 2.979, 4.169], [4.971, 0.817, 2.914], [0.371, 8.662, 6.106], [8.128, 8.964, 10.549], [8.552, 8.667, 7.364], [6.31, 5.508, 3.809], [6.037, 8.159, 5.69], [0.217, 9.895, 1.007], [9.405, 4.374, 7.253], [6.097, 6.308, 8.173]], "B": [[5.17, 10.425, 9.409], [7.369, 4.707, 6.204]], "Ge": [[7.509, 0.774, 8.872], [4.047, 6.484, 2.654], [8.505, 3.444, 10.158], [2.24, 2.489, 10.665], [0.51, 5.18, 9.666], [1.884, 10.504, 8.948], [7.14, 0.503, 5.748], [2.242, 0.384, 4.88], [1.076, 2.389, 7.77], [3.414, 4.185, 8.497], [2.864, 8.988, 2.808]], "O": [[6.023, 1.447, 6.837], [5.607, 0.91, 4.557], [4.686, 9.715, 10.481], [9.578, 2.542, 0.451], [2.965, 7.535, 3.728], [4.563, 7.25, 8.309], [2.781, 2.82, 7.571], [10.41, 9.031, 7.677], [7.781, 1.774, 2.254], [5.899, 0.852, 9.58], [2.588, 5.095, 6.026], [8.493, 4.127, 5.595], [1.543, 1.87, 4.443], [6.768, 8.311, 0.681], [4.342, 3.041, 5.326], [8.302, 10.646, 10.177], [2.894, 5.902, 1.499], [5.029, 2.333, 2.122], [8.641, 8.185, 9.093], [3.371, 10.61, 3.422], [10.385, 2.927, 7.006], [1.194, 9.751, 4.981], [8.035, 2.453, 8.781], [0.885, 4.645, 0.558], [9.948, 2.726, 3.094], [6.964, 7.665, 7.113], [7.212, 4.027, 3.317], [6.54, 6.063, 9.775], [3.517, 3.653, 10.178], [8.341, 1.456, 5.009], [1.606, 9.288, 1.744], [7.906, 10.505, 7.38], [4.782, 4.796, 7.607], [0.618, 9.816, 9.992], [1.765, 2.181, 1.563], [10.624, 5.574, 6.955], [2.748, 0.902, 9.99], [10.109, 0.386, 1.849], [5.062, 9.907, 8.164], [1.342, 4.514, 3.153], [2.639, 9.129, 8.224], [0.353, 6.718, 2.073], [6.215, 4.989, 5.575], [4.419, 8.56, 6.069], [7.634, 5.064, 7.481], [9.331, 8.301, 5.708], [0.383, 6.881, 9.78], [9.719, 8.568, 0.648], [5.823, 10.285, 2.124], [1.549, 7.447, 6.436], [7.193, 3.985, 0.522], [4.512, 5.504, 4.067], [3.482, 0.613, 6.097], [8.565, 6.226, 1.218], [4.292, 8.249, 1.819], [5.773, 5.972, 2.062], [1.936, 5.32, 8.454], [1.077, 0.65, 7.657], [6.812, 7.191, 4.351], [7.066, 9.538, 5.084], [0.932, 2.967, 9.483], [9.125, 8.184, 2.988], [9.55, 4.579, 9.212]], "Si": [[4.745, 1.612, 5.811], [1.471, 5.912, 6.793], [9.332, 1.762, 1.853], [4.114, 8.637, 7.676], [1.371, 5.473, 1.887], [5.456, 9.169, 1.072], [9.608, 7.293, 1.77]]}}, "run_times": ["melt and quench on the learned potential PET-MAD-S 1.6 (with VASP's single points, to correct its pressure), 6 runs (96 to 102 atoms): 6,460 to 9,452 s each on 4 vCPUs (AMD EPYC).", "r²SCAN+rVV10 relaxation in VASP, 6 runs (96 to 102 atoms): 393 to 1,237 s each on 16 vCPUs (AMD EPYC, Intel Xeon).", "r²SCAN response to a field in VASP, 4 runs (99 to 102 atoms): 1,064 to 2,238 s each on 16 vCPUs (AMD EPYC, Intel Xeon).", "r²SCAN response to a field in VASP (again, by damped steps, as the Born charges had missed their sum rule), 2 runs (99 to 102 atoms): 1,846 to 2,307 s each on 16 vCPUs (AMD EPYC, Intel Xeon).", "r²SCAN+rVV10 force constants in VASP, 4 runs (99 to 102 atoms): 827 to 1,259 s each on 16 vCPUs (AMD EPYC, Intel Xeon).", "r²SCAN+rVV10 elastic constants in VASP, 6 runs (96 to 102 atoms): 854 to 2,881 s each on 16 vCPUs (AMD EPYC, Intel Xeon).", "HSE06 levels in VASP, 4 runs (99 to 102 atoms): 160 to 266 s each on 16 vCPUs (AMD EPYC, Intel Xeon).", "r²SCAN optical spectrum in VASP, 4 runs (99 to 102 atoms): 624 to 728 s each on 16 vCPUs (AMD EPYC, Intel Xeon)."]}